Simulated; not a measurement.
{"formula": "Sc3Se2S2", "space_group": "C2/m", "property": "orbital make-up of the electronic states", "method": {"name": "r²SCAN, with Löwdin's projections of the states", "program": "our DFT code", "known_error": "In our tests on 61 crystals, our DFT code and VASP agreed within 0.05 eV on a centre and 1 point on a share nine times in ten, but another choice of orbitals often changes a share by 10 to 60% of itself, and typically moves a centre by 0.1 eV, or by 0.3 for an early metal's d and 0.7 for a metal's p."}, "notes": ["Our DFT code projects the states on free atoms' orbitals, made orthogonal by Löwdin's method, and our own script averages over energy, so counts and shares are approximate.", "A shell's centre is the mean energy of the middle 80% of its filled states, over all its element's atoms, and its marks are the means around their 10% and 90% points. Its count includes its share of the bonds, so a formally empty shell has one too.", "Energies are from the Fermi level, and states are counted down to −17 eV. A shell may have gaps between its marks, so its centre is a mean and needn't be a level. Weight in a distant band can pull a mark far out, and the centre too.", "Densities of states are of both spins, and are converged to about 5%, except beside narrow peaks and in dips. Those at the Fermi level are averaged over about 0.1 eV, so beside a steep edge they take in its tail.", "The rest of the states lies in shells that aren't named, such as most elements' outer s, or in no orbital, as between the atoms. Most metals' empty p shells aren't projected on, so their neighbours' counts and shares take in part of that weight.", "The d shell of Sc is wide enough to take in part of the neighbours' states, so its weight in the filled states and at the Fermi level can be too high.", "These states are calculated without spin–orbit coupling, which would split Se 4p."], "values": {"filled_shells": {"Sc 3d": {"electrons_per_atom": 1.7, "centre_eV": null, "lower_mark_eV": null, "upper_mark_eV": -0.5}, "Se 4p": {"electrons_per_atom": 4.8, "centre_eV": -4.35, "lower_mark_eV": -5.8, "upper_mark_eV": -2.9}, "S 3p": {"electrons_per_atom": 4.8, "centre_eV": -4.28, "lower_mark_eV": -5.7, "upper_mark_eV": -3.0}}, "states_at_the_fermi_level_per_eV_per_atom": 0.35, "mean_states_per_eV_per_atom_in_ranges_from_the_fermi_level": {"−1.5 to 0 eV": 0.095, "−0.3 to 0 eV": 0.29, "0 to 0.3 eV": 0.4, "0 to 1.5 eV": 0.86}, "shares_at_the_fermi_level_percent": {"Sc 3d": 87, "S 3p": 4, "Se 4p": 4, "the rest": 5}, "states_at_the_fermi_level_per_eV_per_atom_of_its_element": {"Sc 3d": 0.71, "Se 4p": 0.05, "S 3p": 0.054}}, "structure": {"cell": {"a": 12.706, "b": 3.797, "c": 6.491, "beta": 103.58}, "sites": [["Sc", "2a", 0, 0, 0], ["Sc", "4i", 0.2482, 0, 0.7378], ["Se", "4i", 0.3805, 0, 0.1399], ["S", "4i", 0.1357, 0, 0.3587]], "relaxed_in": "r²SCAN", "starting_structure": "a calculated one from the Alexandria database"}, "ground_state": {"method": "r²SCAN", "program": "our DFT code", "energy_above_hull_meV_per_atom": 14, "magnetic_order": "none"}, "notes_on_the_results": {"notes": ["Part of Sc 3d lies far down, among the s bands, which pull its lower mark down to −9.9 eV, and can pull its centre too, which comes out at −4.01 eV, so neither is given as a value.", "Within 1.5 eV of the Fermi level the density of states, per eV and atom and averaged over about 0.1 eV, is highest (1.55) at the upper end of that range. Unaveraged, it is under 0.002, as in a gap or a very light band, from about −2.03 to −0.78 eV.", "The remaining notes are on the crystal's structure and ground state.", "Another structure of this formula, one from Alexandria in space group C2/m too but with its atoms arranged differently, lies 11 meV per atom below the crystal."]}, "run_times": {"this_property": ["Our DFT code, r²SCAN single point with density of states (7 atoms, 600 k-points, 3,564-point k-mesh for the density of states): 38 s on 16 vCPUs (AMD EPYC)."]}}